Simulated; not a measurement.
{"formula": "Ti3TaNb4", "space_group": "Immm", "property": "magnetic moments under pressure", "method": {"name": "r²SCAN, from cells of slightly less and more volume with the shape and atoms relaxed, at 0 K", "program": "dft", "known_error": "In our tests of r²SCAN on three strongly magnetic metals, the net moment's fall with pressure was within 12% of the measured one in two of them, but three times too small in YFe₂, and in 29 crystals whose d ln m/d ln V was 1 or more, another meta-GGA found no magnetic order in half, and typically differed by a factor of two in the rest."}, "notes": ["The values leave out spin–orbit coupling.", "The remaining notes are on the crystal's structure and ground state.", "r²SCAN can give a metal moments that are too large, or that the real one lacks, and can choose the wrong order."], "values": {"log_moment_slope_with_log_volume": 3.72, "hydrostatic_bulk_modulus_GPa": 146}, "structure": {"cell": {"a": 4.714, "b": 4.548, "c": 13.23}, "sites": [["Ti", "2a", 0, 0, 0], ["Ti", "4j", 0.5, 0, 0.3763], ["Ta", "2c", 0.5, 0.5, 0], ["Nb", "4i", 0, 0, 0.253], ["Nb", "4j", 0.5, 0, 0.1295]], "relaxed_in": "r²SCAN", "starting_structure": "a calculated one from the Alexandria database"}, "ground_state": {"method": "r²SCAN", "program": "dft", "energy_above_hull_meV_per_atom": 44, "magnetic_order": "ferromagnetic"}, "notes_on_the_results": {"notes": ["With 2% less and more volume (steps of 0.02 in ln V), and the shape and atoms relaxed, in the same magnetic order, the pressure changes by +3.04 and −2.81 GPa, which is a bulk modulus of 146 GPa. Each 1% of volume changes a by 0.39%, b by 0.25% and c by 0.36%.", "The integral of the spin density's size, which is 0.41 μB per atom, changes by −7.09% when squeezed and by +7.81% when stretched, so d ln m/d ln V is 3.72. The net moment changes by −0.130 and +0.148 μB per formula unit."]}, "run_times": {"this_property": ["r²SCAN relaxation in a fixed cell, 8 runs (8 atoms, 648 k-points, spin-polarised): from 13 s (1 step) to 63 s (3 steps) on 16 vCPUs, summing to 4.3 min."]}}